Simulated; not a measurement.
{"formula": "PtSe2", "space_group": "P-3m1", "property": "the optical frequencies, with the atoms that move in each", "method": {"name": "lattice dynamics at Γ, starting from the crystal as relaxed in vdW-DF3-opt2", "program": "VASP 6.6.1", "run_in": "vdW-DF3-opt2", "as_run": ["VASP calculated the vibrations at Γ from displacements in vdW-DF3-opt2, for the relaxed crystal."], "in_general": "The harmonic frequencies at the zone centre of the primitive cell are calculated in the ground state's own method and magnetic order, for a metal or an insulator. They leave out the longitudinal shift, anharmonicity and the rest of the zone, so they can't show that a crystal is stable. Against 15 or more crystals' measurements, r²SCAN's and HSE06's highest frequency was typically 2 or 3% off, more if soft. Our DFT code gives the force constants, or VASP the forces on displaced atoms, from which our own scripts take them. The scripts impose the crystal's symmetry and the acoustic sum rule, and find the modes."}, "notes": ["VASP calculated the vibrations at Γ from displacements in vdW-DF3-opt2, for the relaxed crystal."], "values": {"lowest_optical_vibration_at_Γ_in_cm⁻¹": 159, "highest_vibration_at_Γ_without_the_longitudinal_shift_in_cm⁻¹": 213}, "structure": {"cell": {"a": 3.783, "c": 4.943}, "sites": [["Pt", "1a", 0, 0, 0], ["Se", "2d", "1/3", "2/3", 0.2611]], "relaxed_in": "vdW-DF3-opt2", "starting_structure": "a measured one from the Crystallography Open Database"}, "notes_on_the_results": {"notes": ["Optical vibrations at Γ in cm⁻¹, each with the element that has the largest share of its kinetic energy: 159 (×2, 100% Se), 199 (100% Se), 207 (×2, 55% Se), 213 (55% Se).", "Each element's frequency in cm⁻¹, if one of its atoms moved in every primitive cell, all in step, with the other atoms held, as a root mean square over sites and directions: Pt 140 and Se 164. That leaves out the forces between an atom and its own copies, the nearest 3.8 Å away, so an atom that moved alone could be far faster. The root mean square of all the frequencies at Γ, with the three acoustic ones as zero, is 157 cm⁻¹."]}, "run_times": {"this_calculation": ["VASP, vdW-DF3-opt2 forces in one displaced cell for Γ phonons, 3 runs (3 atoms, 3,757 k-points): 2.6 to 3.3 min each on 16 vCPUs, summing to 8.6 min."]}}